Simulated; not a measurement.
{"formula": "Ag2HgSnSeS3", "space_group": "Cm", "property": "point defect", "of": {"defect": "S vacancy", "site": ["S", "4b", 0.3644, 0.2616, 0.2384]}, "method": {"name": "DD-RSH-CAM supercell at one k-point, with the atoms held where r²SCAN+rVV10 left them after a search in PBEsol, and corrected for its size", "program": "VASP 6.6.1, with our DFT code for the band gap and the permittivities, our DFT code for the step to the valence-band top, and pydefect 0.10.1 for the correction", "known_error": "Seven anion vacancies' levels were 0.2 eV from measured ones on average. Any check of this hybrid's levels against measurement, here or in the notes, used r²SCAN's step from the supercell's highest filled level to the valence-band top. None was repeated with the hybrid's own step, which is used here. That step is calculated in our DFT code, and is taken to be the same in VASP."}, "notes": ["Those differ slightly, which adds to the error of any difference between the runs, and can by itself fail a check.", "Only the nearest neighbours are listed, so longer bonds may be left out.", "The remaining notes are on the crystal's structure and ground state.", "r²SCAN+rVV10 puts Cu's and Ag's filled d levels too high, so such a compound's gap is typically 0.6 to 1.1 eV too narrow, and can close."], "caution": "Some of these results are doubtful; see the notes after them.", "values": {"host_band_gap_eV": 1.01, "stable_charges": [2, 0], "further_charges_may_be_stable": true, "transition_levels": [{"charges": "+2/0", "above_valence_band_eV": 0.36, "below_conduction_band_eV": 0.65}]}, "structure": {"cell": {"a": 8.248, "b": 8.095, "c": 7.247, "beta": 124.25}, "sites": [["Ag", "4b", 0, 0.2255, 0], ["Hg", "2a", 0.467, 0, 0.4842], ["Sn", "2a", 0.9743, 0, 0.4834], ["Se", "2a", 0.3469, 0, 0.7519], ["S", "2a", 0.8492, 0, 0.7147], ["S", "4b", 0.3644, 0.2616, 0.2384]], "relaxed_in": "r²SCAN+rVV10", "starting_structure": "a calculated one from the Open Quantum Materials Database"}, "ground_state": {"method": "r²SCAN+rVV10", "program": "our DFT code", "energy_above_hull_meV_per_atom": 31, "magnetic_order": "none"}, "notes_on_the_results": {"notes": ["Charges from +2 to 0 were calculated, in a supercell of 48 atoms whose images lie 10.9 Å apart. There, at one mean-value k-point, away from Γ, VASP relaxed eight defect structures with PBEsol, and then, with r²SCAN+rVV10, the best at each charge that the defect held. A relaxation stops, often at its first step in the second functional, once it is predicted to gain under 4 meV more in the first or 8 meV in the second, and that gain is counted. One that runs out of steps may have up to 50 meV left. The size correction (after Kumagai and Oba) uses a static permittivity taken as 10.7 to 15.3 by axis. In our DFT code's perturbation theory with r²SCAN a polar vibration is too near zero in frequency to fix the permittivity, and that vibration is taken as real and very soft. That functional gives this crystal a direct gap of only 0.22 eV, so the permittivity is a rough one, from a coarse k-mesh that avoids the points of high symmetry. Of two sites it is on one that may not be the lowest, since their order in PBEsol at a charge of +2 turns on where the size correction is centred. Its other charges were started only there, and on another site its levels may differ.", "VASP then ran DD-RSH-CAM on three of the defect's structures and on the perfect cell, with the atoms held. Those are the states that were stable in r²SCAN or might become so, and the hybrid hasn't tested any other charge. The valence-band top is the perfect cell's highest level, moved by DD-RSH-CAM's own step from its k-point to the true top, and the gap of 1.0 eV is DD-RSH-CAM's by our DFT code. These values leave out spin–orbit coupling, which hardly changes the ground state's gap. The step from the perfect cell's highest filled level to the valence-band top is 0.23 eV, by two DD-RSH-CAM runs in our DFT code on r²SCAN+rVV10's structures: the perfect supercell at its one k-point, and the crystal's own cell on a k-mesh. Having only one k-point shifts that level, usually downwards through the exact exchange, and counting the step from it cancels that error. DD-RSH-CAM's share of exact exchange falls from 100% at short range to 11% at long range, which is the inverse of the crystal's electronic permittivity, and is half way between at 0.4 Å.", "As the Fermi level rises through the gap, the defect's charge goes from +2 to 0. (+2/0) lies 0.36 eV above the valence-band top and 0.65 eV below the conduction-band bottom. It takes more than one electron at once (negative U), and there the charge +1 lies 0.44 eV higher. No negative state was found to be stable in the gap.", "Counting from the valence-band top, the study from r²SCAN+rVV10's energies, in HSE06's gap of 0.8 eV, has (+2/0) at 0.23 eV. That puts (+2/0) 0.57 eV below HSE06's conduction-band bottom.", "At a charge of +2, one Sn atom nearby moves 1.1 Å away from the site, and then has 2 S at 2.38 Å and 1 Se at 2.53 Å. At a charge of 0, its nearest Sn (at first 2.43 Å away) moves about 0.65 Å inwards, its 2 nearest Ag (at first 2.50 to 2.53 Å away) move by 0.4 to 0.7 Å outwards, and its nearest Hg (at first 2.58 Å away) moves about 0.65 Å outwards.", "No run was made at a negative charge, since the search stops where PBEsol shows no level of the defect's own for more electrons, so such a state isn't ruled out."]}, "run_times": {"this_property": ["Our DFT code, r²SCAN DFPT permittivity and Born charges with their ground state (8 atoms, 200 k-points, further k-points of its own for the field's response): 3.6 min on 16 vCPUs (AMD EPYC).", "Our DFT code, RPA@r²SCAN dielectric matrix at one q-point with its ground state (8 atoms, 4 k-points, 834 empty bands, 150 eV screening cutoff): 29 s on 16 vCPUs (AMD EPYC).", "Our DFT code, DD-RSH-CAM single point (8 atoms, 75 k-points): 1.7 min on 16 vCPUs (AMD EPYC).", "Our DFT code, DD-RSH-CAM's screened stand-in single point with band energies (8 atoms, 75 k-points, bands at 1 k-point): 1.9 min on 16 vCPUs (AMD EPYC).", "Our DFT code, r²SCAN single point, 2 runs (8 atoms): 11 s (60 k-points) and 26 s (200 k-points) on 4 vCPUs (AMD EPYC).", "Our DFT code, r²SCAN single point with band energies (8 atoms, 128 k-points, bands at 172 k-points): 17 s on 16 vCPUs (AMD EPYC).", "Our DFT code, r²SCAN single point with band energies, 2 runs (8 atoms): 18 s (128 k-points, bands at 5 k-points) and 19 s (100 k-points, bands at 4 k-points) on 4 vCPUs (AMD EPYC).", "Our DFT code, HSE06 single point with band energies, 2 runs (8 atoms, 75 k-points): 76 s (bands at 1 k-point) and 1.7 min (bands at 5 k-points) on 16 vCPUs (AMD EPYC).", "Our DFT code, HSE06 single point (8 atoms, 75 k-points): 73 s on 16 vCPUs (AMD EPYC).", "Our DFT code, r²SCAN DFPT permittivity and Born charges with their ground state (8 atoms, 45 k-points): 98 s on 16 vCPUs (AMD EPYC).", "Our DFT code, r²SCAN DFPT Γ-point phonons with their ground state (8 atoms, 45 k-points): 11 min on 16 vCPUs (AMD EPYC).", "pydefect, finite-size charge corrections, 9 runs: 2 to 3 s each on 4 vCPUs, summing to 21 s.", "Our DFT code, DD-RSH-CAM single point of the perfect supercell for the step to the valence-band top (48 atoms, 1 k-point): 15 s on 16 vCPUs (Intel Xeon).", "Our DFT code, DD-RSH-CAM single point with band edges for the step to the valence-band top (8 atoms, 125 k-points): 19 s on 16 vCPUs (Intel Xeon).", "Its runs, timed or not, include those on the perfect crystal, and the semilocal search for the defect's structures."]}}